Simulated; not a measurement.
{"formula": "Pd5AgZn4", "space_group": "P4/mmm", "property": "electric field gradients and quadrupole couplings", "method": {"name": "r²SCAN", "program": "our DFT code", "known_error": "In our tests on 74 crystals, 83 quadrupole couplings of various elements lay typically 10% from the measured ones, and within 25% four times in five, though small ones can be far off."}, "notes": ["The gradients are for atoms at rest. Vzz is the tensor's principal value of largest size. A coupling is the size of eQVzz/h, for the isotope's tabulated quadrupole moment Q (Stone, IAEA, INDC(NDS)-0833, 2021). A site's number counts its element's sites in the structure's order."], "caution": "Some of these results are doubtful; see the notes after them.", "structure": {"cell": {"a": 2.917, "c": 16.846}, "sites": [["Pd", "1a", 0, 0, 0], ["Pd", "2g", 0, 0, 0.1944], ["Pd", "2g", 0, 0, 0.3843], ["Ag", "1d", 0.5, 0.5, 0.5], ["Zn", "2h", 0.5, 0.5, 0.0975], ["Zn", "2h", 0.5, 0.5, 0.2928]], "relaxed_in": "r²SCAN", "starting_structure": "a calculated one from the Alexandria database"}, "values": {"sites": {"Pd1": {"Vzz_1e21_V_per_m2": 3.11, "asymmetry": 0.0, "isotope": "105Pd", "quadrupole_coupling_size_MHz": 49.6, "highest_NQR_line_MHz": 14.9}, "Pd2": {"Vzz_1e21_V_per_m2": 2.94, "asymmetry": 0.0, "isotope": "105Pd", "quadrupole_coupling_size_MHz": 46.9, "highest_NQR_line_MHz": 14.1}, "Pd3": {"Vzz_1e21_V_per_m2": 3.6, "asymmetry": 0.0, "isotope": "105Pd", "quadrupole_coupling_size_MHz": 57.4, "highest_NQR_line_MHz": 17.2}, "Ag": {"Vzz_1e21_V_per_m2": -1.5, "asymmetry": 0.0}, "Zn1": {"Vzz_1e21_V_per_m2": -1.57, "asymmetry": 0.0, "Vzz_axis": "along c", "isotope": "67Zn", "quadrupole_coupling_size_MHz": 4.63, "highest_NQR_line_MHz": 1.39}, "Zn2": {"Vzz_1e21_V_per_m2": -1.28, "asymmetry": 0.0, "Vzz_axis": "along c", "isotope": "67Zn", "quadrupole_coupling_size_MHz": 3.78, "highest_NQR_line_MHz": 1.14}}}, "ground_state": {"method": "r²SCAN", "program": "our DFT code", "energy_above_hull_meV_per_atom": 1, "magnetic_order": "none"}, "notes_on_the_results": {"notes": ["The gradient at Pd1, Pd2 and Pd3 is what is left of large parts that cancel. In our repeats of gradients over 0.3 × 10²¹ V/m² that passed our other checks, our DFT code's and VASP's sizes differed by over a quarter at 3 of 36 sites of Pd and 12 of 55 of Pt.", "At Pd1, Pd2, Pd3 and Ag, a coarser mesh of k-points may change the gradient by up to a quarter, or by 0.04 × 10²¹ V/m² where it is small."]}, "run_times": {"this_property": ["Our DFT code, r²SCAN single point with electric field gradients (10 atoms, 2,904 k-points): 18 s on 16 vCPUs (AMD EPYC).", "Our DFT code, r²SCAN single point with electric field gradients (10 atoms, 1,296 k-points): 55 s on 4 vCPUs (AMD EPYC).", "Together these used 8.5 vCPU-minutes."]}}